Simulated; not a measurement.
{"formula": "La3Rh7P2", "space_group": "Cmmm", "property": "relaxed structure and formation energy", "method": {"name": "r²SCAN", "program": "dft", "known_error": "On alloys and other crystals with few anions or none in our tests, it missed measured formation enthalpies by 0.05 eV per atom and volumes by 1.5% on average. Its competing phases and elements may have used any of our builds. Put on one zero, their energies agreed within 0.13 meV per atom in nine of ten, but about one magnetic run in fifty ended in another state."}, "notes": ["A learned potential took the relaxation's first steps, and DFT finished it. No distortion of lower symmetry was looked for, except any that an order of spins or orbitals brings, so the crystal may be unstable against one.", "The hull is built from a list of measured and predicted phases of these elements, in the same method. Most of those were relaxed by a learned potential and then loosely by DFT, which in a few left the potential's cell as it was.", "In our tests the cohesive energies of 22 transition metals missed by 0.4 eV per atom on average, and a compound carries its elements' errors in proportion.", "The states at the Fermi level are averaged over about 0.1 eV.", "A label such as La1 counts that element's sites, in the structure's order.", "The formation energy is relative to double hcp La, fcc Rh and black P (measured enthalpies usually start from red P or else from white P, which lies higher).", "Our list of phases has no other structure of this formula, so none was compared."], "values": {"formation_energy_eV_per_atom": -0.992, "energy_above_hull_meV_per_atom": 0, "cohesive_energy_eV_per_atom": 5.71, "band_gap_eV": 0.0, "states_at_fermi_level_per_eV_per_atom": 0.45, "unenhanced_sommerfeld_coefficient_mJ_per_K2_per_mol_of_atoms": 1.07, "density_g_per_cm3": 9.2, "volume_Å3_per_atom": 18.03, "magnetic_order": "none", "dimensions_of_bonding": 3, "is_polar": false, "nearest_neighbours_Å": {"Rh–P": 2.31, "La–Rh": 2.9}, "neighbours": {"La1": "12 Rh (4 at 2.90 and 8 at 3.01 Å) [cuboctahedron]", "La2": "10 Rh at 3.06 to 3.35 Å and 4 P at 3.20 Å", "Rh1": "4 La at 2.90 Å and 8 Rh (4 at 3.00 and 4 at 3.02 Å)", "Rh2 and Rh3": "2 P at 2.31 to 2.32 Å (124 to 125° apart), 6 Rh at 2.90 to 3.02 Å and 4 La at 3.01 to 3.18 Å", "Rh4": "1 P at 2.31 Å, 2 Rh at 2.64 Å and 6 La (4 at 3.06 and 2 at 3.35 Å)", "P": "5 Rh (3 at 2.31 and 2 at 2.32 Å) and 4 La at 3.20 Å"}, "lowest_mixture_of_other_formulas": [{"formula": "LaRh3P", "space_group": "I4mm", "share_of_atoms": 0.417, "formation_energy_eV_per_atom": -0.977, "structure_is_from": "Alexandria"}, {"formula": "LaRh2P", "space_group": "Cmcm", "share_of_atoms": 0.333, "formation_energy_eV_per_atom": -1.157, "structure_is_from": "OQMD"}, {"formula": "LaRh2", "space_group": "Fd-3m", "share_of_atoms": 0.25, "formation_energy_eV_per_atom": -0.731, "structure_is_from": "the Materials Project"}], "energy_above_that_mixture_meV_per_atom": -17}, "structure": {"cell": {"a": 4.082, "b": 25.729, "c": 4.121}, "sites": [["La", "2a", 0, 0, 0], ["La", "4i", 0, 0.1799, 0], ["Rh", "2c", 0.5, 0, 0.5], ["Rh", "4i", 0, 0.414, 0], ["Rh", "4j", 0, 0.0855, 0.5], ["Rh", "4j", 0, 0.2825, 0.5], ["P", "4j", 0, 0.3723, 0.5]], "relaxed_in": "r²SCAN", "before_relaxation": {"source": "a guess, made by putting other elements into another crystal's structure, and relaxing or resizing it with learned potentials", "space_group": "Cmmm", "cell": {"a": 4.117, "b": 25.508, "c": 4.117}, "sites": [["La", "2a", 0, 0, 0], ["La", "4i", 0, 0.1796, 0], ["Rh", "2c", 0.5, 0, 0.5], ["Rh", "4i", 0, 0.4142, 0], ["Rh", "4j", 0, 0.0856, 0.5], ["Rh", "4j", 0, 0.282, 0.5], ["P", "4j", 0, 0.3725, 0.5]]}}, "notes_on_the_results": {"notes": ["Through its 4 P, La2 shares edges with 4 La, and corners with 4 La (La–P–La 130°). That count leaves out Rh.", "The relaxed crystal is itself among the listed phases, one built by analogy with a form of Ce₃Rh₇P₂.", "No lower state came from starting with parallel or opposed spins."]}, "run_times": {"relaxation_and_ground_state": ["The learned potential PET-MAD, first guess at the structure, which DFT may not use (12 atoms): 11 s on 4 vCPUs (AMD EPYC).", "r²SCAN single point, 5 runs (12 atoms): from 16 s (200 k-points, light settings) to 21 s (270 k-points, light settings) on 4 vCPUs (AMD EPYC), summing to 95 s.", "r²SCAN single point, 8 runs: from 8 s (12 atoms, 243 k-points, spin-polarised, light settings) to 35 s (24 atoms, 100 k-points, spin-polarised, light settings) on 16 vCPUs (AMD EPYC), summing to 2.8 min.", "r²SCAN relaxation (12 atoms, 243 k-points, 5 steps): 12 s on 16 vCPUs (AMD EPYC).", "r²SCAN single point with band energies (12 atoms, 200 k-points, bands at 179 k-points): 14 s on 16 vCPUs (AMD EPYC).", "Together these used 58 vCPU-minutes."]}}